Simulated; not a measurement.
{"formula": "TaW2Mo", "space_group": "Imm2", "property": "plasma frequency and Fermi velocity", "method": {"name": "r²SCAN", "program": "The DFT code and BoltzTraP2 26.3.1", "known_error": "In our tests on 28 metals, its plasma frequencies missed the measured ones by 13% in the median and were mostly too high, most of all in the magnets Fe and FeSn, at 1.7 and 2.6 times the measured."}, "notes": ["BoltzTraP2 interpolated the bands from 520 irreducible k-points. The sums over the Fermi surface are at 300 K, without spin–orbit coupling. The plasma frequency is Drude's, unscreened. All electrons are taken to have one mean free path λ, which isn't calculated. Correlations that make electrons heavier are left out."], "values": {"plasma_frequency_eV": 6.51, "rms_fermi_velocity_1e5_m_per_s": 8.52, "resistivity_times_mean_free_path_1e-16_ohm_m2": 10.8, "lowest_plasma_frequency_eV": 6.21, "highest_plasma_frequency_eV": 6.73, "resistivity_times_mean_free_path_along_best_axis_1e-16_ohm_m2": 10.3, "resistivity_times_mean_free_path_along_worst_axis_1e-16_ohm_m2": 11.7}, "structure": {"cell": {"a": 3.192, "b": 4.52, "c": 9.018}, "sites": [["Ta", "2a", 0, 0, 0], ["W", "2a", 0, 0, 0.4984], ["W", "2b", 0, 0.5, 0.2453], ["Mo", "2b", 0, 0.5, 0.752]], "relaxed_in": "r²SCAN", "starting_structure": "a calculated one from the Alexandria database"}, "ground_state": {"method": "r²SCAN", "program": "dft", "energy_above_hull_meV_per_atom": 26, "magnetic_order": "none"}, "notes_on_the_results": {"notes": ["The plasma frequency is 6.73 eV along b, 6.59 along a and 6.21 along c, with a root mean square of 6.51. On their own k-mesh, these sums have 0.36 states per eV and atom at the Fermi level.", "The resistivity times λ is 10.3 × 10⁻¹⁶ Ω m² along b, 10.5 along a and 11.7 along c, with a harmonic mean of 10.8.", "The remaining notes are on the crystal's structure and ground state.", "Another structure of this formula, one from Alexandria in space group Immm, lies 21 meV per atom below the crystal."]}, "run_times": {"this_property": ["r²SCAN single point with band energies, 3 runs (4 atoms, 648 k-points): from 17 s (bands at 188 k-points) to 26 s (bands at 520 k-points) on 4 vCPUs (Intel Xeon), summing to 68 s.", "BoltzTraP2, band interpolation and Boltzmann transport, 2 runs (4 atoms, 6 bands): 11 s (188 irreducible k-points) and 15 s (520 irreducible k-points) on 4 vCPUs (Intel Xeon).", "Together these used 6.3 vCPU-minutes."]}}